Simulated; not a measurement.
{"material": "amorphous HfO₂", "defect": "Fe in place of Hf", "method": "These results are calculated by density functional theory, in the hybrid HSE06 unless a key names another functional. The film is modelled by 6 periodic cells, with no surface, which were chosen from 12 for a low energy and a wide gap. First the learned potential PET-MAD-S 1.6 quenched them from the melt at about 70 K/ps, with springs to keep hot anions from pairing. r²SCAN then aged each by keeping whichever of over 100 local disturbances lowered it, and r²SCAN+rVV10 relaxed it to zero stress. Plain r²SCAN then relaxed its atoms once more. Each site is a random Hf atom of a cell. The film only relaxes about the defect, and isn't melted or annealed with it, so an impurity that was there during growth may be bonded otherwise. Our plane-wave PAW DFT code relaxed each charge at fixed volume and spin, first in r²SCAN (500 eV) from distorted starts and from the neighbouring charges' structures, and then in HSE06 (450 eV) from the best of those, at Γ. Spin–orbit coupling and zero-point motion are left out. Charged cells have Kumagai and Oba's correction, and vertical levels that of Gake et al., both in our own code, with the film's dielectric constants from perturbation theory in r²SCAN, at Γ in one to three of its cells.", "known_error": "In our tests, mostly on vacancies, H and main-group guests in oxides and nitrides, a site's thermodynamic level in HSE06 moved by 0.05 eV in VASP at the same structures (root mean square), by 0.2 in a cell four times as large, and by 0.2 with 60% more starts, which moved a mean of six sites by 0.1. Most hardly moved, and a few by 1 eV or more. Those starts moved HSE06's vertical levels by 0.4 eV, and formation energies in both HSE06 and r²SCAN by 0.2, apart from two sites in Si₃N₄. Where we compared them, HSE06's gaps of such cells lay from about 1.5 eV under measured ones (SiO₂ and AlN) to about 1 over (Nb₂O₅), so whether a level near an edge is in a real film's gap isn't settled.", "check_against_measurements": "In HSE06, eleven vertical levels in amorphous oxides were 0.9 eV from measured absorption, photoemission and detrapping energies (root mean square), which misses our bar of 0.6, though an absorption also has the attraction that these leave out. The error in a change was 1.2 eV, against 2.1 for predicting none. HSE06's thermodynamic levels in two silicate glasses failed against redox potentials in melts: under 80% of pairs were in order, and changes were worse than predicting none. A melt compensates each charge and these cells don't, and the errors follow the defect's charge, by about 1 eV for each unit.", "definitions": "A level is the Fermi level at which two relaxed charges are equal in energy, whatever barrier lies between them. A vertical level keeps the atoms of its first charge, and has no attraction between electron and hole. Each method's edges are its own highest filled and lowest empty levels of the same cell with nothing added. They can be tail states, and they and the film's own traps can lie on the miscoordinated atoms that a fast quench leaves. U is the level at which a charge gains an electron less that at which it loses one. It is given only at sites where every carrier is on or beside the defect, and the spin on the Fe changes in both steps with no bond between anions made or broken, so its mean needn't be the difference of the mean levels. A carrier counts as spread if under about half of it lies in a sphere of 15 atoms' volume. So small a cell can't hold a shallow, hydrogen-like state. A state with no unpaired electron is spin-restricted. Each method has its own state of each charge, which is the lowest that it found, except that one with a spread carrier has to be 0.7 eV lower to count, and one with a carrier trapped elsewhere 0.5 eV. Charges that weren't tried can be lower, as the film itself can trap further carriers. A bond is any contact within 0.45 Å of the covalent radii's sum that no third atom bridges at over 80°. Formation energies have the Fermi level at the method's own valence edge, and exchange atoms with bcc Fe and hcp Hf. They leave out what the glass itself gained, where undoing the defect shows a gain. If the Fe held all the change, its formal valence would be the charge plus 4. An atom's spin or share is that in its Voronoi cell.", "charges_tried": ["+1", "0", "−1", "−2", "−3"], "site": "3 of 6", "place_angstrom": [1.15, -0.02, 10.28], "bonds_of_the_Hf_that_was_there_in_r2scan": "O at 1.95, O at 2.04, O at 2.07, O at 2.10, O at 2.14, O at 2.21 Å", "the_host_cells_atoms_by_number_of_bonds_in_r2scan": {"Hf": {"5": 1, "6": 13, "7": 21, "8": 1}, "O": {"2": 1, "3": 49, "4": 21, "5": 1}}, "structure_before_relaxing_made_from_the_r2scan_host": {"lattice_angstrom": [[10.938, -0.028, -0.03], [-0.025, 11.198, -0.152], [-0.032, -0.155, 10.97]], "positions_angstrom": {"Hf1": [6.68, 6.66, 3.52], "Hf2": [5.98, 1.16, 1.39], "Hf3": [10.53, 9.28, 6.73], "Hf4": [8.79, 0.35, 9.76], "Hf5": [5.12, 8.15, 1.07], "Hf6": [5.06, 5.29, 9.14], "Hf7": [2.03, 9.23, 1.51], "Hf8": [10.78, 1.2, 7.3], "Hf9": [0.88, 11.02, 4.26], "Hf10": [2.1, 4.07, 8.31], "Hf11": [7.64, 8.37, 9.2], "Hf12": [6.44, 10.15, 6.79], "Hf13": [2.28, 2.23, 1.56], "Hf14": [10.41, 8.07, 0.11], "Hf15": [1.04, 5.84, 5.53], "Hf16": [5.57, 2.1, 8.78], "Hf17": [10.15, 6.3, 8.27], "Hf18": [4.31, 5.18, 5.21], "Hf19": [4.87, 4.41, 1.29], "Hf20": [6.79, 6.37, 6.71], "Hf21": [10.22, 4.42, 2.96], "Hf22": [9.7, 7.99, 3.35], "Hf23": [2.2, 5.89, 10.92], "Hf24": [4.48, 10.11, 9.85], "Hf25": [7.17, 3.62, 3.73], "Hf26": [3.73, 8.35, 4.34], "Hf27": [1.99, 2.65, 5.27], "Hf28": [8.8, 1.16, 4.87], "Hf29": [8.14, 5.59, 0.51], "Hf30": [3.17, 10.43, 6.83], "Hf31": [6.45, 10.24, 3.34], "Hf32": [9.12, 10.87, 1.59], "Hf33": [5.0, 1.33, 5.14], "Hf34": [8.44, 3.49, 8.12], "Hf35": [10.64, 3.07, 10.77], "O36": [4.13, 3.11, 4.81], "O37": [10.12, 0.3, 3.44], "O38": [2.72, 10.81, 8.86], "O39": [5.93, 8.7, 10.24], "O40": [3.45, 8.84, 10.97], "O41": [2.77, 8.72, 6.07], "O42": [6.44, 3.84, 8.11], "O43": [6.55, 6.6, 8.76], "O44": [6.88, 2.2, 5.1], "O45": [9.47, 10.98, 6.2], "O46": [2.85, 4.48, 1.15], "O47": [9.28, 4.02, 1.08], "O48": [10.67, 6.25, 3.95], "O49": [9.57, 6.83, 1.56], "O50": [7.49, 10.39, 8.51], "O51": [5.23, 0.78, 10.31], "O52": [7.72, 0.53, 11.42], "O53": [2.3, 9.81, 3.5], "O54": [0.19, 7.32, 6.65], "O55": [2.79, 6.46, 4.64], "O56": [10.61, 10.83, 8.56], "O57": [3.47, 7.97, 2.3], "O58": [5.57, 10.28, 1.34], "O59": [8.95, 9.64, -0.3], "O60": [5.37, 0.91, 7.2], "O61": [8.14, 7.46, 4.57], "O62": [7.1, 8.33, 7.02], "O63": [10.7, 9.17, 4.68], "O64": [1.09, 4.36, 10.06], "O65": [9.1, 3.02, 3.86], "O66": [0.47, 6.8, 9.77], "O67": [8.19, 9.33, 2.62], "O68": [4.89, 10.07, 5.2], "O69": [5.29, 7.09, 5.11], "O70": [1.27, 7.32, 1.15], "O71": [0.41, 4.92, 7.39], "O72": [1.51, 1.97, 10.61], "O73": [8.54, 5.43, 7.22], "O74": [4.37, 6.29, 0.14], "O75": [7.69, 0.67, 2.88], "O76": [10.01, 2.09, 9.04], "O77": [4.01, 3.38, 8.98], "O78": [9.32, 4.5, 9.63], "O79": [0.77, 4.07, 4.46], "O80": [5.13, 5.16, 3.13], "O81": [9.46, 8.28, 8.15], "O82": [4.26, 2.41, 1.27], "O83": [7.54, 1.86, 9.11], "O84": [6.68, 6.8, 1.4], "O85": [0.9, 9.48, -0.3], "O86": [7.26, 10.9, 5.1], "O87": [6.61, 5.03, 5.09], "O88": [9.15, 2.34, 6.62], "O89": [2.61, 4.49, 6.27], "O90": [5.66, 8.41, 3.12], "O91": [1.95, 1.58, 3.46], "O92": [3.05, 0.81, 5.67], "O93": [2.23, 11.33, 0.97], "O94": [5.2, 0.71, 3.31], "O95": [0.23, 1.56, 5.35], "O96": [3.02, 5.78, 8.99], "O97": [1.09, 10.68, 6.47], "O98": [4.92, 5.58, 7.08], "O99": [10.31, 0.84, 0.31], "O100": [0.56, 3.38, 1.78], "O101": [10.72, 9.29, 1.93], "O102": [6.3, 4.62, -0.23], "O103": [8.11, 5.24, 2.87], "O104": [4.79, 9.66, 7.92], "O105": [6.48, 3.09, 1.97], "O106": [8.74, 6.89, 10.13], "O107": [1.59, 2.31, 7.4], "Fe108": [1.15, -0.02, 10.28]}}, "gap_in_hse06_ev": 5.76, "gap_in_r2scan_ev": 4.62, "levels": [{"charges": "+1/0", "above_valence_edge_in_hse06_ev": 0.75, "below_conduction_edge_in_hse06_ev": 5.01, "above_valence_edge_in_r2scan_ev": 0.66}, {"charges": "0/−1", "above_valence_edge_in_hse06_ev": 1.64, "below_conduction_edge_in_hse06_ev": 4.11, "above_valence_edge_in_r2scan_ev": 1.48}, {"charges": "−1/−2", "above_valence_edge_in_hse06_ev": 3.63, "below_conduction_edge_in_hse06_ev": 2.13, "above_valence_edge_in_r2scan_ev": 3.09}, {"charges": "−2/−3", "above_valence_edge_in_hse06_ev": 5.8, "below_conduction_edge_in_hse06_ev": -0.04, "above_valence_edge_in_r2scan_ev": 4.64, "notes_on_hse06": ["Here it lies above the conduction edge, so charge −3 is at best metastable."]}], "vertical_levels": [{"from_charge": "+1", "to_charge": "0", "above_valence_edge_in_hse06_ev": 1.88, "below_conduction_edge_in_hse06_ev": 3.88}, {"from_charge": "0", "to_charge": "+1", "above_valence_edge_in_hse06_ev": -0.1, "below_conduction_edge_in_hse06_ev": 5.86, "notes_on_hse06": ["Here it lies within the valence band."]}, {"from_charge": "0", "to_charge": "−1", "above_valence_edge_in_hse06_ev": 3.04, "below_conduction_edge_in_hse06_ev": 2.72}, {"from_charge": "−1", "to_charge": "0", "above_valence_edge_in_hse06_ev": 0.51, "below_conduction_edge_in_hse06_ev": 5.25}, {"from_charge": "−1", "to_charge": "−2", "above_valence_edge_in_hse06_ev": 4.73, "below_conduction_edge_in_hse06_ev": 1.03}, {"from_charge": "−2", "to_charge": "−1", "above_valence_edge_in_hse06_ev": 2.56, "below_conduction_edge_in_hse06_ev": 3.2}, {"from_charge": "−3", "to_charge": "−2", "above_valence_edge_in_hse06_ev": 4.67, "below_conduction_edge_in_hse06_ev": 1.09}], "u_by_charge_in_hse06_ev": {"0": 0.9, "−1": 1.99, "−2": 2.17}, "states_in_hse06": [{"charge": "+1", "unpaired_electrons": 3, "carriers": "on or beside the defect", "lowest_of_the_charges_tried_at_fermi_levels": "below 0.75 eV", "formation_energy_in_r2scan_ev": 6.37, "correction_included_in_hse06_ev": -0.12, "bonds_of_the_added_Fe": "O at 1.74, O at 1.84, O at 1.85, O at 1.91, O at 1.93, O at 2.05 Å", "atoms_with_most_spin": [{"atom": "Fe108", "spin": 2.95}, {"atom": "O85", "spin": 0.22, "from_the_added_atom_angstrom": 1.7, "bonds": "Fe at 1.74, Hf at 2.13, Hf at 2.24 Å"}, {"atom": "O99", "spin": -0.15, "from_the_added_atom_angstrom": 1.9, "bonds": "Fe at 1.91, Hf at 2.20, Hf at 2.24, Hf at 2.67 Å"}], "other_minima": [{"uncorrected_energy_over_this_in_hse06_ev": -0.19, "unpaired_electrons": 5, "carriers": "some trapped elsewhere in the film"}, {"uncorrected_energy_over_this_in_hse06_ev": -0.19, "unpaired_electrons": 3, "carriers": "some trapped elsewhere in the film"}, {"uncorrected_energy_over_this_in_hse06_ev": 0.33, "unpaired_electrons": 5}], "unpaired_electrons_tried_in_either_method": [1, 3, 5], "starts": {"HSE06": 6, "r²SCAN": 16}, "largest_force_ev_per_angstrom": 0.007, "relaxed_positions_of_atoms_that_moved_over_0.15_angstrom": {"Hf30": [3.11, 10.54, 6.95], "O38": [2.63, 10.83, 9.03], "O41": [2.82, 8.87, 6.07], "O45": [9.5, 11.0, 6.41], "O52": [7.9, 0.67, 11.45], "O56": [10.78, 10.92, 8.76], "O72": [1.41, 1.77, 10.5], "O85": [0.88, 9.61, -0.37], "O86": [7.39, 10.83, 5.14], "O93": [2.11, 11.33, 0.85], "O99": [10.45, 0.68, 0.32], "Fe108": [1.07, -0.04, 10.43]}}, {"charge": "0", "unpaired_electrons": 4, "carriers": "on or beside the defect", "lowest_of_the_charges_tried_at_fermi_levels": "above 0.75 eV and below 1.64 eV", "formation_energy_in_r2scan_ev": 7.03, "bonds_of_the_added_Fe": "O at 1.76, O at 1.84, O at 1.87, O at 2.00, O at 2.20, O at 2.21 Å", "atoms_with_most_spin": [{"atom": "Fe108", "spin": 3.56}, {"atom": "O85", "spin": 0.14, "from_the_added_atom_angstrom": 1.8, "bonds": "Fe at 1.76, Hf at 2.10, Hf at 2.22 Å"}], "other_minima": [{"uncorrected_energy_over_this_in_hse06_ev": 0.62, "unpaired_electrons": 2}], "unpaired_electrons_tried_in_either_method": [0, 2, 4], "starts": {"HSE06": 2, "r²SCAN": 11}, "largest_force_ev_per_angstrom": 0.012, "relaxed_positions_of_atoms_that_moved_over_0.15_angstrom": {"O56": [10.73, 10.93, 8.73], "O72": [1.43, 1.78, 10.51], "Fe108": [1.1, -0.03, 10.43]}}, {"charge": "−1", "unpaired_electrons": 5, "carriers": "on or beside the defect", "lowest_of_the_charges_tried_at_fermi_levels": "above 1.64 eV and below 3.63 eV", "formation_energy_in_r2scan_ev": 8.51, "correction_included_in_hse06_ev": 0.27, "bonds_of_the_added_Fe": "O at 1.85, O at 1.94, O at 2.02, O at 2.10, O at 2.16, O at 2.37 Å", "atoms_with_most_spin": [{"atom": "Fe108", "spin": 4.26}, {"atom": "O85", "spin": 0.19, "from_the_added_atom_angstrom": 1.8, "bonds": "Fe at 1.85, Hf at 2.02, Hf at 2.14 Å"}, {"atom": "O93", "spin": 0.13, "from_the_added_atom_angstrom": 2.1, "bonds": "Hf at 2.08, Fe at 2.10, Hf at 2.12 Å"}, {"atom": "O72", "spin": 0.13, "from_the_added_atom_angstrom": 1.9, "bonds": "Fe at 1.94, Hf at 2.06, Hf at 2.12 Å"}], "unpaired_electrons_tried_in_either_method": [1, 3, 5], "starts": {"HSE06": 1, "r²SCAN": 13}, "largest_force_ev_per_angstrom": 0.049}, {"charge": "−2", "unpaired_electrons": 4, "carriers": "on or beside the defect", "lowest_of_the_charges_tried_at_fermi_levels": "above 3.63 eV", "formation_energy_in_r2scan_ev": 11.6, "correction_included_in_hse06_ev": 0.71, "bonds_of_the_added_Fe": "O at 1.90, O at 1.97, O at 2.11, O at 2.26, O at 2.35 Å", "atoms_with_most_spin": [{"atom": "Fe108", "spin": 3.66}], "unpaired_electrons_tried_in_either_method": [0, 2, 4], "starts": {"HSE06": 1, "r²SCAN": 13}, "largest_force_ev_per_angstrom": 0.032, "relaxed_positions_of_atoms_that_moved_over_0.15_angstrom": {"Hf13": [2.3, 2.05, 1.55], "Hf24": [4.32, 10.13, 9.83], "O52": [7.59, 0.39, 11.4], "O56": [10.48, 10.78, 8.47], "O93": [2.47, 11.27, 1.05], "O99": [10.1, 1.04, 0.44]}}, {"charge": "−3", "unpaired_electrons": 3, "carriers": "on or beside the defect", "formation_energy_in_r2scan_ev": 16.23, "correction_included_in_hse06_ev": 1.29, "bonds_of_the_added_Fe": "O at 2.00, O at 2.02, O at 2.04, O at 2.12 Å", "atoms_with_most_spin": [{"atom": "Fe108", "spin": 3.25}, {"atom": "Hf8", "spin": -0.25, "from_the_added_atom_angstrom": 2.9, "bonds": "O at 2.09, O at 2.10, O at 2.10, O at 2.12, O at 2.22, O at 2.25, O at 2.27 Å"}], "other_minima": [{"uncorrected_energy_over_this_in_hse06_ev": -0.23, "unpaired_electrons": 5, "carriers": "some trapped elsewhere in the film"}], "unpaired_electrons_tried_in_either_method": [1, 3, 5], "starts": {"HSE06": 2, "r²SCAN": 15}, "largest_force_ev_per_angstrom": 0.007, "relaxed_positions_of_atoms_that_moved_over_0.15_angstrom": {"Hf8": [10.86, 1.1, 7.42], "Hf13": [2.34, 1.9, 1.55], "Hf23": [2.26, 6.03, 10.86], "Hf24": [4.21, 10.15, 9.91], "Hf35": [10.77, 2.94, 10.83], "O40": [3.38, 8.62, 10.88], "O46": [2.87, 4.74, 1.15], "O47": [9.49, 4.14, 1.06], "O52": [7.57, 0.38, 11.41], "O56": [10.33, 10.66, 8.46], "O72": [1.52, 1.82, 10.69], "O81": [9.33, 8.16, 8.07], "O85": [0.84, 9.66, -0.24], "O86": [7.14, 11.03, 5.14], "O91": [1.92, 1.4, 3.5], "O93": [2.8, 11.19, 0.94], "O99": [10.07, 1.06, 0.47], "O100": [0.66, 3.23, 1.85], "Fe108": [1.04, 0.06, 9.89]}}]}